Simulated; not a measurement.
{"formula": "GaF3", "space_group": "R-3c", "property": "dielectric response", "method": {"name": "r²SCAN perturbation theory, at 0 K", "program": "dft", "known_error": "In our tests against measurements, in r²SCAN, electronic permittivities of main-group and closed-shell compounds were typically 4% too high (65 crystals), and static ones under 20 were 4% off (85, mostly measured at room temperature)."}, "notes": ["The indices and the reflectance, at normal incidence, hold well below the gap and above the vibrations, and the polarisability is by Clausius and Mossotti's relation. A single permittivity is a mean over directions, and the single index and the reflectance follow from the mean electronic permittivity. The principal indices are listed lowest first, and the birefringence is their spread.", "Tensors have x along a and y in the plane of a and b, and a Born tensor is that of the atom at its site's listed position, with a row for each direction of the field.", "The listed frequencies are harmonic, at Γ and transverse, with each degenerate set given once. Stability away from Γ wasn't calculated.", "The remaining notes are on the crystal's structure and ground state.", "The gap of a halide in r²SCAN is typically 25 to 35% too narrow, by our tests."], "structure": {"cell": {"a": 4.936, "c": 13.1}, "sites": [["Ga", "6b", 0, 0, 0], ["F", "18e", 0.3805, 0, 0.25]], "relaxed_in": "r²SCAN", "starting_structure": "a measured one from the Crystallography Open Database"}, "values": {"static_permittivity": 6.08, "electronic_permittivity": 2.23, "ionic_permittivity": 3.86, "refractive_index": 1.49, "principal_refractive_indices": [1.489, 1.489, 1.498], "birefringence": 0.009, "reflectance_below_the_gap": 0.039, "electronic_polarisability_Å3_per_formula_unit": 3.19, "static_permittivity_tensor": [[5.81, 0, 0], [0, 5.81, 0], [0, 0, 6.62]], "electronic_permittivity_tensor": [[2.22, 0, 0], [0, 2.22, 0], [0, 0, 2.24]], "born_charges_e": [{"site": "Ga", "mean": 3.21, "tensor": [[3.17, -0.27, 0], [0.27, 3.17, 0], [0, 0, 3.28]]}, {"site": "F", "mean": -1.07, "tensor": [[-0.75, 0, 0], [0, -1.37, -0.52], [0, -0.52, -1.09]]}], "infrared_active_frequencies_cm-1": [189, 217, 221, 362, 556, 569], "permittivity_that_each_adds": [0.49, 1.2, 1.05, 0.48, 0.26, 0.38], "other_optical_frequencies_cm-1": [147, 230, 237, 308, 337, 370, 420, 663], "highest_polar_longitudinal_frequency_cm-1": 666}, "measured": ["Measured: refractive index 1.457 (at 589 nm).", "Measured: refractive index 1.457 (at 589 nm, only one index listed).", "Measured: refractive index 1.438 (at 589 nm)."], "ground_state": {"method": "r²SCAN", "program": "dft", "energy_above_hull_meV_per_atom": 0, "magnetic_order": "none"}, "notes_on_the_results": {"notes": ["Of the 3.86 that the ions add to the mean permittivity, 1.20 comes from the vibration at 217 cm⁻¹ (kinetic energy 67% F and 33% Ga), 1.05 from that at 221 cm⁻¹ (61% Ga and 39% F) and 0.49 from that at 189 cm⁻¹ (94% F). The polar vibrations' mean frequency, weighted by what each adds and taken over inverse squares, is 241 cm⁻¹.", "The lowest optical vibration's kinetic energy is 100% F, and the highest one's 100% F.", "The structure's symmetry forbids piezoelectricity."]}, "run_times": {"this_property": ["r²SCAN DFPT Γ-point phonons, permittivity and Born charges with their ground state (8 atoms, 100 k-points, 100-point k-mesh for the density and further k-points of its own for the field's response): 25 s on 4 vCPUs (AMD EPYC)."]}}